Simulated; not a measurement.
{"formula": "Nb4Cr2Ge3C3", "space_group": "C2/c", "property": "altermagnetism and spin splitting", "method": {"name": "r²SCAN", "program": "dft", "known_error": "Its classing of a given order agreed with a second analysis for all 137 antiferromagnets in our tests, so it is as sure as the calculated order and structure."}, "notes": ["The remaining notes are on the crystal's structure and ground state.", "r²SCAN puts the magnetic metals Cr, Fe and Co too low in energy beside many of their compounds, so one that has been made can seem unstable, most of all where that element is among its competing phases.", "r²SCAN can give a metal moments that are too large, or that the real one lacks, and can choose the wrong order."], "values": {"is_altermagnet": false, "largest_spin_moment_within_a_sphere_μB": 1.89, "best_other_order_less_best_altermagnet_meV_per_magnetic_atom": -96}, "structure": {"cell": {"a": 9.503, "b": 5.493, "c": 12.765, "beta": 104.27}, "sites": [["Nb", "8f", 0.115, 0.0863, 0.0952], ["Nb", "8f", 0.2203, 0.0815, 0.4046], ["Cr", "8f", 0.0528, 0.4183, 0.9152], ["Ge", "4e", 0, 0.8807, 0.25], ["Ge", "8f", 0.1493, 0.4329, 0.2503], ["C", "4c", 0.25, 0.25, 0], ["C", "8f", 0.0826, 0.2537, 0.4997]], "relaxed_in": "r²SCAN", "starting_structure": "a calculated one from the Open Quantum Materials Database"}, "ground_state": {"method": "r²SCAN", "program": "dft", "energy_above_hull_meV_per_atom": 38, "magnetic_order": "antiferromagnetic"}, "notes_on_the_results": {"notes": ["In the calculated order, spins are opposed in all of the Cr–Cr pairs at 2.75 Å. The real crystal's pattern can be another.", "It isn't an altermagnet, since a translation takes one spin's atoms to the other's, which makes the two spins' bands the same at every k-point. Of the orders that were searched, the best altermagnet lies 96 meV per Cr higher. That compares the best order of each sort on the structure and k-points of the search's rougher runs, and so leaves out what each gains by relaxing."]}}